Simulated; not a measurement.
{"formula": "C18H26N2O20Yb2", "space_group": "P-1", "property": "orbital make-up of the electronic states", "method": {"name": "r²SCAN+rVV10, with Löwdin's projections of the states", "program": "our DFT code", "known_error": "In our tests on 61 crystals, our DFT code and VASP agreed within 0.05 eV on a centre and 1 point on a share nine times in ten, but another choice of orbitals often changes a share by 10 to 60% of itself, and typically moves a centre by 0.1 eV, or by 0.3 for an early metal's d and 0.7 for a metal's p."}, "notes": ["Our DFT code projects the states on free atoms' orbitals, made orthogonal by Löwdin's method, and our own script averages over energy, so counts and shares are approximate.", "A shell's centre is the mean energy of the middle 80% of its filled states, over all its element's atoms, and its marks are the means around their 10% and 90% points. Its count includes its share of the bonds, so a formally empty shell has one too.", "What a shell has below the lowest energy that is counted, as in the 2s bands of N, O and F, is left out, so its count can be short.", "Energies are from the valence-band top, and states are counted down to −12 eV. A shell may have gaps between its marks, so its centre is a mean and needn't be a level. Weight in a distant band can pull a mark far out, and the centre too.", "The shares of the highest filled and the lowest empty state are means over any states that are degenerate with them. Those within 0.3 eV can differ, since a flatter band nearby can outweigh that state.", "The rest of the states lies in shells that aren't named, such as most elements' outer s, or in no orbital, as between the atoms. Most metals' empty p shells aren't projected on, so their neighbours' counts and shares take in part of that weight.", "The d shell of Yb is wide enough to take in part of the neighbours' states, so its weight in the filled states can be too high.", "These states are calculated without spin–orbit coupling, which would split Yb 4f.", "The remaining notes are on the crystal's structure and ground state.", "r²SCAN binds trivalent Yb too weakly, by about 0.6 eV for each Yb atom beyond its usual error, and divalent YbCl₂ by 0.4, in our tests against measurement. It also puts Yb's filled 4f levels too high, which narrows the gap of a compound of divalent Yb or closes it.", "Beside the open 4f shell of trivalent Ce, Eu or Yb, the gap in r²SCAN+rVV10 usually opens at the 4f levels, and was 4 to 8 times too narrow in our tests on five oxides.", "With spin–orbit coupling a gap in r²SCAN+rVV10 is usually too narrow, so it needn't be nearer the real one than the gap without.", "r²SCAN+rVV10 can choose the wrong magnetic order, or give one to a crystal that really has none."], "caution": "The crystal's structure or ground state is in some doubt; see the notes after the results.", "structure": {"cell": {"a": 5.27, "b": 8.625, "c": 15.114, "alpha": 107.82, "beta": 90.74, "gamma": 95.22}, "sites": [["N", "2i", 0.1494, 0.1455, 0.3879], ["H", "2i", 0.0855, 0.2256, 0.2747], ["H", "2i", 0.0576, 0.0163, 0.6447], ["H", "2i", 0.0368, 0.9017, 0.8972], ["H", "2i", 0.2911, 0.8781, 0.1567], ["H", "2i", 0.2598, 0.9548, 0.0279], ["H", "2i", 0.2102, 0.5809, 0.568], ["H", "2i", 0.2385, 0.0863, 0.5057], ["H", "2i", 0.1365, 0.742, 0.9033], ["H", "2i", 0.3221, 0.1394, 0.6508], ["H", "2i", 0.4959, 0.7664, 0.1745], ["H", "2i", 0.3438, 0.6479, 0.0322], ["H", "2i", 0.4567, 0.0708, 0.103], ["H", "2i", 0.4356, 0.3833, 0.0569], ["Yb", "2i", 0.0615, 0.6507, 0.2584], ["C", "2i", 0.218, 0.2333, 0.3318], ["C", "2i", 0.2237, 0.4645, 0.9074], ["C", "2i", 0.3095, 0.7253, 0.4332], ["C", "2i", 0.3036, 0.1571, 0.4608], ["C", "2i", 0.3891, 0.6588, 0.5804], ["C", "2i", 0.4486, 0.3313, 0.3444], ["C", "2i", 0.4299, 0.5542, 0.9789], ["C", "2i", 0.4652, 0.7451, 0.5195], ["C", "2i", 0.5142, 0.4323, 0.282], ["O", "2i", 0.0426, 0.5418, 0.892], ["O", "2i", 0.1088, 0.6296, 0.4148], ["O", "2i", 0.1435, 0.1317, 0.6686], ["O", "2i", 0.1924, 0.8579, 0.9104], ["O", "2i", 0.2853, 1.0137, 0.0952], ["O", "2i", 0.231, 0.317, 0.8579], ["O", "2i", 0.3245, 0.8012, 0.1913], ["O", "2i", 0.2563, 0.5166, 0.7185], ["O", "2i", 0.3367, 0.4629, 0.235], ["O", "2i", 0.3848, 0.8007, 0.3761]], "relaxed_in": "r²SCAN+rVV10", "starting_structure": "a measured one from the Crystallography Open Database"}, "values": {"filled_shells": {"N 2p": {"electrons_per_atom": 3.6, "centre_eV": -3.69, "lower_mark_eV": -9.9, "upper_mark_eV": -0.5}, "H 1s": {"electrons_per_atom": 0.5, "centre_eV": -5.9, "lower_mark_eV": -8.8, "upper_mark_eV": -2.6}, "Yb 5d": {"electrons_per_atom": 1.1, "centre_eV": -3.71, "lower_mark_eV": -7.1, "upper_mark_eV": -0.9}, "Yb 4f": {"electrons_per_atom": 13.0, "centre_eV": -1.24, "lower_mark_eV": -2.2, "upper_mark_eV": -0.2}, "C 2p": {"electrons_per_atom": 2.5, "centre_eV": -4.86, "lower_mark_eV": -9.5, "upper_mark_eV": -1.0}, "O 2p": {"electrons_per_atom": 4.8, "centre_eV": -3.15, "lower_mark_eV": -7.2, "upper_mark_eV": -0.6}}, "shares_within_0.3_eV_of_the_valence_band_top_percent": {"Yb 4f": 50, "O 2p": 39, "C 2p": 6, "N 2p": 3, "the rest": 2}, "shares_within_0.3_eV_of_the_conduction_band_bottom_percent": {"Yb 4f": 94, "O 2p": 4, "C 2p": 1, "the rest": 1}, "shares_of_the_highest_filled_state_percent": {"Yb 4f": 51, "O 2p": 38, "N 2p": 5, "C 2p": 4, "the rest": 2}, "shares_of_the_lowest_empty_state_percent": {"Yb 4f": 94, "O 2p": 4, "the rest": 1}, "other_spins_edge_below_the_valence_band_top_eV": 0.18, "other_spins_edge_above_the_conduction_band_bottom_eV": 2.49, "top_and_bottom_have_opposite_spins": false}, "ground_state": {"method": "r²SCAN+rVV10", "program": "our DFT code", "energy_above_hull_meV_per_atom": 115, "magnetic_order": "ferromagnetic", "kind_of_order_is_decided_in_this_method": false}, "notes_on_the_results": {"notes": ["The remaining notes are on the crystal's structure and ground state.", "Its volume ends 9% smaller than in the measured structure from which it began. The calculation leaves out thermal and zero-point expansion.", "The magnetic order is undecided, since the lowest states are too close to rank with confidence.", "The ground state's band edges weren't searched for again with spin–orbit coupling, so its gap with that may be too wide."]}, "run_times": {"this_property": ["Our DFT code, r²SCAN+rVV10 single point with density of states (68 atoms, 45 k-points, 308-point k-mesh for the density of states, spin-polarised): 10 min on 16 vCPUs (AMD EPYC)."]}}